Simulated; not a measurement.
{"formula": "Rb2MnInBr6", "space_group": "Fm-3m", "property": "orbital make-up of the electronic states", "method": {"name": "r²SCAN+U+rVV10 (U = 1.7 eV on Mn), with Löwdin's projections of the states", "program": "our DFT code", "known_error": "In our tests on eleven compounds of Cr to Ni, VASP's U, which acts on other orbitals than our DFT code's, gave the d states 1 to 9 points more of the valence edge, in one made the lowest empty state another band's, and moved the d states' centre up by up to 0.4 eV and the anion's p down by up to 0.6 in the five where those were compared, while another choice of orbitals often changes a share by 10 to 60% of itself."}, "notes": ["Our DFT code projects the states on free atoms' orbitals, made orthogonal by Löwdin's method, and our own script averages over energy, so counts and shares are approximate.", "A shell's centre is the mean energy of the middle 80% of its filled states, over all its element's atoms, and its marks are the means around their 10% and 90% points. Its count includes its share of the bonds, so a formally empty shell has one too.", "Energies are from the Fermi level, and states are counted down to −12 eV, or −17 for Rb 4p, In 5s, In 5p and Br 4p. A shell may have gaps between its marks, so its centre is a mean and needn't be a level. Weight in a distant band can pull a mark far out, and the centre too.", "The U lowers the filled states of the shell that it acts on and raises the empty ones, so these figures depend on its size.", "Densities of states are of both spins, and are converged to about 5%, except beside narrow peaks and in dips. Those at the Fermi level are averaged over about 0.1 eV, so beside a steep edge they take in its tail.", "The empty d shell of Rb isn't projected on, though those of Ca, Sr and Ba are. So the other atoms' figures take in part of that weight, and can read up to about a fifth higher than they would beside one of those three.", "The rest of the states lies in shells that aren't named, such as most elements' outer s, or in no orbital, as between the atoms. Most metals' empty p shells aren't projected on, so their neighbours' counts and shares take in part of that weight.", "These states are calculated without spin–orbit coupling, which would split Br 4p, In 5p and Rb 4p.", "The remaining notes are on the crystal's structure and ground state.", "r²SCAN+U+rVV10 can choose the wrong magnetic order, or give one to a crystal that really has none."], "caution": "The crystal's structure or ground state is in some doubt; see the notes after the results.", "structure": {"cell": {"a": 10.948}, "sites": [["Rb", "8c", 0.25, 0.25, 0.25], ["Mn", "4a", 0, 0, 0], ["In", "4b", 0.5, 0.5, 0.5], ["Br", "24e", 0.2422, 0, 0]], "relaxed_in": "r²SCAN+U+rVV10 (U = 1.7 eV on Mn)", "starting_structure": "a calculated one from the Open Quantum Materials Database"}, "values": {"filled_shells": {"Rb 4p": {"electrons_per_atom": 6.0, "centre_eV": -11.79, "lower_mark_eV": -11.9, "upper_mark_eV": -11.7}, "Mn 3d": {"electrons_per_atom": 5.2, "centre_eV": -4.99, "lower_mark_eV": -5.9, "upper_mark_eV": -2.9}, "In 5s": {"electrons_per_atom": 1.4, "centre_eV": -4.55, "lower_mark_eV": -10.0, "upper_mark_eV": -0.3}, "In 5p": {"electrons_per_atom": 1.3, "centre_eV": null, "lower_mark_eV": null, "upper_mark_eV": -3.3}, "Br 4p": {"electrons_per_atom": 5.6, "centre_eV": -3.65, "lower_mark_eV": -5.6, "upper_mark_eV": -2.6}}, "states_at_the_fermi_level_per_eV_per_atom": 0.12, "mean_states_per_eV_per_atom_in_ranges_from_the_fermi_level": {"−1.5 to 0 eV": 0.067, "−0.3 to 0 eV": 0.088, "0 to 0.3 eV": 0.13, "0 to 1.5 eV": 0.066}, "shares_at_the_fermi_level_percent": {"In 5s": 48, "Br 4p": 35, "Mn 3d": 4, "In 5p": 1, "the rest": 12}, "states_at_the_fermi_level_per_eV_per_atom_of_its_element": {"Mn 3d": 0.051, "In 5s": 0.56, "In 5p": 0.01, "Br 4p": 0.068}}, "ground_state": {"method": "r²SCAN+U+rVV10", "program": "our DFT code", "energy_above_hull_meV_per_atom": 73, "magnetic_order": "antiferromagnetic"}, "notes_on_the_results": {"notes": ["Part of In 5p lies far down, among the s bands, which pull its lower mark down to −16.0 eV, and can pull its centre too, which comes out at −8.08 eV, so neither is given as a value.", "Within 1.5 eV of the Fermi level the density of states, per eV and atom and averaged over about 0.1 eV, is highest (0.19) at −0.50 eV. It stays above half of that from −0.68 to −0.38 eV. Within 1.5 eV of the Fermi level it is lowest (0.000) at +1.45 eV.", "The remaining notes are on the crystal's structure and ground state.", "In its magnetic order, a distortion strains the crystal by up to 0.4% and shifts atoms by up to 0.09 Å, which is averaged out in the structure that is given.", "The electrons with a U may settle in several states, and this is the lowest that a search found in this cell.", "The crystal comes out as a metal with its U, which suits insulators: a U favours moments, and an order of charges or orbitals that would open a gap can be missed."]}, "run_times": {"this_property": ["Our DFT code, r²SCAN+U+rVV10 single point with density of states (40 atoms, 6×6×6 k-mesh, 10×10×10 k-mesh for the density of states, spin-polarised): 11 min on 16 vCPUs (Intel Xeon)."]}}